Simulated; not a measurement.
{"material": "amorphous SiO₂/largely crystalline HfO₂ with an oxide layer of 50% Al and 50% Ca", "family": "dipole layers between amorphous silica and largely crystalline hafnia", "design": {"dopant": "Ca", "codopant": "Al", "share": 50}, "added_cations_1e14_per_cm2": {"Al": 3.63, "Ca": 3.63}, "method": "Learned potentials made this structure. NEP89 quenched the two films, and PET-MAD relaxed them, and then, with every mass set to 25 u, melted the middle of the stack at 5000 K, held it at 3200 K for 4.5 ps, cooled it to 1400 K in 9 ps and then to 100 K, and relaxed it. r²SCAN at 500 eV (PAW, Γ point, dipole correction) then relaxed it for up to 12 steps, towards 0.12 eV/Å. Atoms tagged 0 stayed where the potentials put them, and those tagged 2 moved as one body. The undoped stacks' and crystalline oxides' values were calculated beforehand in the DFT code, with the same PAW files. A threshold shift is the vacuum step of a blank, which is the same stack with a layer of HfO₂, less this stack's.", "check_against_measurements": "This method missed its check: for six elements, differences between mean shifts were 0.32 V off, where 0.25 was allowed and predicting no change gives 0.44. That supports a large change's direction, and not its size. The other quantities are unchecked. Measured with Al alone, in other stacks: +40 mV for each 10¹⁴/cm² (Suarez-Segovia et al., IEEE Electron Device Letters), and +0.12 V for 0.56 nm of its oxide (Zheng et al., IEEE Transactions on Electron Devices, 2022). No measured shift was compared for Ca.", "limits": "There is no silicon channel, gate metal or fixed charge, and the layer was put at the interface by hand. The potentials have no explicit long-range electrostatics. PET-MAD's energies favour large dipoles more than r²SCAN's do, so it probably exaggerates differences between layers. The slab's free faces can set its gap. The melt's height is fixed by an assumed volume for each oxide, which the added thickness mostly repeats.", "note": "This is one small glass. Its step scatters from glass to glass by 0.6 to 1.2 V, depending on the layer, so only the mean of many is a prediction. A state's shares are as the DFT code divides it among the atoms, and another division would give other shares.", "zero_of_the_shifts": "The blank only adds HfO₂ to HfO₂, which should shift nothing, yet its vacuum step lies 0.26 ± 0.05 V from that of the stack with no layer, for an unknown cause. So the zero of these shifts is unsure by about that much, and those from the blank were mostly more negative than the measured ones.", "threshold_shift_of_all_cells_V": {"mean": -0.407, "standard_error": 0.08, "cells": 128, "mean_from_the_stack_with_no_layer": -0.143}, "r2SCAN": {"vacuum_step_hafnia_less_silica_eV": -0.441, "slab_gap_eV": 4.381, "highest_filled_state_shares": {"O": 0.95, "Si": 0.0, "Hf": 0.05, "Ca": 0.0, "Al": 0.0}, "lowest_empty_state_shares": {"O": 0.42, "Si": 0.01, "Hf": 0.56, "Ca": 0.01, "Al": 0.0}, "threshold_shift_V": -1.143, "largest_force_left_eV_per_angstrom": 0.401, "dopants": {"Al": {"effective_coordination_number": 4.55, "oxygen_bond_angstrom": 1.836, "share_of_its_oxygens_on_Si": 0.64, "share_of_its_oxygens_on_Hf": 0.43}, "Ca": {"effective_coordination_number": 4.79, "oxygen_bond_angstrom": 2.357, "share_of_its_oxygens_on_Si": 0.5, "share_of_its_oxygens_on_Hf": 0.7}}, "Si_O_Si_bridges": 39, "oxygens_on_one_Si": 18, "O_O_bonds": 0}, "structure_from_the_learned_potentials": {"cell_angstrom": [10.5, 10.5, 29.0], "elements": "O O Si O O O O Si O O O Si O O O Si O Si Si O O O O O O O Si O Si Si O O O Si O O Si O Si O Si O O O O Si O O Si O Si O O O O Si O O Si O O Si Si O O Si Si O Si Si O O O Hf O Hf O Hf Hf Hf Hf Hf O O O O O Hf O O O O O O O Hf O Hf O Hf O Hf O O Hf O Hf O Hf O O O Hf O O O O Hf O O O O O Hf O Hf Hf O O O Hf O Hf O O O O Hf O Hf O O O O O O Ca O Al O O Ca Al Al Ca O Al O O Ca O O", "tags": "011101100111100111110100110110010101000001100110000011000111101100001101111222121222221211121211222122211122121111222122121211211211111122222121111111111111111111", "positions_angstrom": [[8.967, 6.445, 8.481], [1.067, 2.444, 15.174], [2.54, 2.524, 11.802], [5.023, 7.0, 9.864], [9.405, 0.626, 8.367], [9.173, 7.959, 16.1], [9.266, 5.096, 10.636], [9.169, 3.607, 6.612], [5.308, 5.463, 5.653], [5.208, 5.591, 14.223], [5.999, 0.189, 14.262], [1.58, 9.516, 11.108], [1.838, 9.917, 12.715], [7.286, 8.563, 8.244], [1.901, 3.538, 7.894], [7.608, 0.087, 14.268], [0.479, 0.07, 10.55], [2.055, 4.314, 9.294], [9.616, 10.334, 9.734], [2.821, 9.623, 10.071], [4.008, 9.13, 7.733], [3.641, 4.769, 9.53], [6.119, 5.39, 8.086], [0.86, 5.498, 9.154], [1.346, 1.912, 12.738], [1.84, 0.256, 17.892], [3.455, 10.267, 8.729], [8.58, 2.831, 11.367], [2.846, 0.053, 16.62], [6.698, 5.622, 6.534], [3.082, 10.198, 5.572], [8.22, 0.981, 13.073], [2.336, 0.606, 7.905], [9.778, 8.865, 14.883], [7.866, 4.524, 6.187], [10.36, 4.234, 12.929], [9.377, 0.523, 6.74], [7.292, 7.122, 6.178], [1.704, 3.716, 6.291], [3.676, 7.601, 5.438], [1.979, 0.696, 6.31], [7.894, 0.901, 15.66], [7.464, 7.707, 10.54], [3.804, 6.419, 7.618], [4.608, 0.813, 9.252], [4.769, 7.106, 13.81], [6.249, 1.616, 11.338], [8.884, 2.026, 6.288], [8.414, 7.812, 9.155], [9.402, 3.874, 8.197], [4.685, 5.792, 8.809], [0.396, 0.261, 6.162], [1.889, 3.168, 10.444], [5.476, 7.365, 12.36], [2.661, 4.949, 5.728], [9.754, 5.168, 9.102], [0.123, 4.007, 5.93], [7.755, 4.861, 12.889], [7.876, 1.426, 11.582], [3.756, 1.429, 11.591], [8.333, 0.24, 10.604], [7.172, 8.71, 6.61], [9.018, 4.282, 12.042], [5.647, 7.992, 14.86], [8.358, 9.813, 6.242], [4.127, 9.036, 6.117], [3.829, 6.07, 6.035], [2.122, 2.226, 5.734], [5.871, 7.953, 10.884], [5.014, 0.655, 10.828], [5.762, 9.239, 5.944], [9.674, 8.746, 9.429], [3.873, 6.408, 16.419], [5.601, 3.052, 19.215], [0.59, 4.354, 19.874], [3.91, 9.31, 22.027], [0.408, 5.428, 23.507], [2.157, 1.473, 23.131], [1.942, 6.743, 16.007], [7.405, 4.066, 22.037], [6.76, 6.056, 18.687], [2.158, 6.725, 23.135], [9.148, 5.476, 21.556], [7.41, 7.874, 23.562], [9.146, 0.225, 21.544], [0.408, 7.871, 23.558], [9.816, 2.126, 19.003], [0.407, 4.062, 22.033], [7.038, 1.45, 19.374], [8.324, 9.061, 14.062], [4.522, 1.408, 19.18], [5.661, 8.195, 21.747], [3.77, 3.816, 19.997], [2.157, 5.475, 21.552], [10.337, 10.381, 14.836], [5.199, 8.187, 16.803], [7.405, 2.621, 23.56], [7.407, 9.312, 22.028], [9.154, 2.949, 21.744], [9.436, 4.111, 18.832], [9.157, 8.195, 21.744], [0.406, 9.311, 22.029], [7.402, 0.179, 23.502], [5.397, 3.103, 14.921], [5.194, 4.673, 16.234], [0.319, 9.006, 19.763], [9.153, 1.475, 23.13], [5.656, 2.949, 21.746], [8.765, 0.533, 19.541], [5.659, 5.478, 21.554], [9.163, 10.052, 17.873], [6.708, 5.977, 16.604], [5.818, 1.385, 15.952], [3.419, 9.025, 17.083], [3.909, 0.176, 23.5], [2.159, 2.946, 21.741], [0.408, 2.619, 23.553], [9.703, 8.156, 18.08], [5.655, 0.226, 21.542], [3.908, 7.87, 23.558], [5.112, 4.958, 18.328], [2.158, 8.196, 21.743], [2.789, 6.973, 19.117], [5.659, 6.725, 23.14], [1.017, 8.138, 17.296], [2.372, 5.071, 19.148], [5.656, 1.472, 23.13], [3.942, 1.194, 16.496], [6.121, 2.995, 17.264], [0.4, 0.178, 23.5], [5.675, 10.246, 19.323], [7.473, 9.446, 19.953], [2.197, 8.811, 18.981], [5.908, 10.044, 17.269], [0.519, 7.856, 14.368], [1.205, 5.6, 17.422], [7.404, 5.429, 23.518], [9.156, 6.726, 23.14], [3.904, 2.618, 23.56], [3.908, 4.062, 22.034], [2.155, 0.223, 21.548], [7.432, 4.214, 19.658], [3.908, 5.428, 23.509], [3.889, 9.44, 19.902], [1.318, 7.952, 11.449], [3.15, 7.38, 13.878], [7.632, 6.562, 14.46], [2.969, 3.73, 12.809], [1.756, 8.162, 13.137], [1.605, 4.954, 15.045], [5.89, 7.795, 18.632], [5.503, 3.8, 12.868], [1.298, 0.717, 14.095], [1.299, 3.654, 13.767], [2.348, 1.862, 19.46], [8.8, 6.336, 18.56], [1.16, 3.902, 16.499], [2.331, 10.288, 15.146], [9.91, 3.754, 16.97], [9.898, 1.398, 16.582], [5.453, 9.568, 10.997], [2.345, 3.463, 17.762]]}, "structure_after_r2SCAN": {"cell_angstrom": [10.5, 10.5, 29.0], "elements": "O O Si O O O O Si O O O Si O O O Si O Si Si O O O O O O O Si O Si Si O O O Si O O Si O Si O Si O O O O Si O O Si O Si O O O O Si O O Si O O Si Si O O Si Si O Si Si O O O Hf O Hf O Hf Hf Hf Hf Hf O O O O O Hf O O O O O O O Hf O Hf O Hf O Hf O O Hf O Hf O Hf O O O Hf O O O O Hf O O O O O Hf O Hf Hf O O O Hf O Hf O O O O Hf O Hf O O O O O O Ca O Al O O Ca Al Al Ca O Al O O Ca O O", "tags": "011101100111100111110100110110010101000001100110000011000111101100001101111222121222221211121211222122211122121111222122121211211211111122222121111111111111111111", "positions_angstrom": [[8.967, 6.445, 8.481], [1.351, 2.372, 15.079], [2.578, 2.478, 11.742], [5.034, 6.999, 9.843], [9.405, 0.626, 8.367], [9.328, 8.005, 16.159], [9.277, 5.066, 10.633], [9.169, 3.607, 6.612], [5.308, 5.463, 5.653], [5.221, 5.417, 14.168], [6.133, 0.036, 14.119], [1.622, 9.472, 11.12], [1.983, 9.906, 12.688], [7.286, 8.563, 8.244], [1.901, 3.538, 7.894], [7.74, -0.073, 14.17], [0.501, 0.012, 10.561], [2.055, 4.313, 9.292], [9.651, 10.301, 9.717], [2.833, 9.591, 10.052], [4.008, 9.13, 7.733], [3.642, 4.766, 9.521], [6.119, 5.39, 8.086], [0.86, 5.498, 9.154], [1.405, 1.858, 12.678], [2.23, -0.017, 17.924], [3.455, 10.267, 8.729], [8.663, 2.75, 11.3], [3.053, -0.245, 16.536], [6.698, 5.622, 6.534], [3.082, 10.198, 5.572], [8.335, 0.911, 13.028], [2.336, 0.606, 7.905], [9.92, 8.832, 14.887], [7.866, 4.524, 6.187], [10.407, 4.163, 12.892], [9.377, 0.523, 6.74], [7.292, 7.122, 6.178], [1.704, 3.716, 6.291], [3.676, 7.601, 5.438], [1.979, 0.696, 6.31], [8.012, 0.686, 15.594], [7.485, 7.69, 10.536], [3.804, 6.419, 7.618], [4.608, 0.813, 9.252], [4.865, 6.955, 13.786], [6.312, 1.562, 11.314], [8.884, 2.026, 6.288], [8.414, 7.812, 9.155], [9.402, 3.874, 8.197], [4.685, 5.792, 8.809], [0.396, 0.261, 6.162], [1.907, 3.126, 10.399], [5.505, 7.272, 12.32], [2.661, 4.949, 5.728], [9.754, 5.168, 9.102], [0.123, 4.007, 5.93], [7.79, 4.731, 12.859], [7.939, 1.36, 11.556], [3.822, 1.411, 11.579], [8.35, 0.16, 10.577], [7.172, 8.71, 6.61], [9.062, 4.196, 12.01], [5.813, 7.811, 14.796], [8.358, 9.813, 6.242], [4.127, 9.036, 6.117], [3.829, 6.07, 6.035], [2.122, 2.226, 5.734], [5.89, 7.92, 10.88], [5.06, 0.619, 10.816], [5.762, 9.239, 5.944], [9.701, 8.723, 9.377], [4.042, 6.201, 16.39], [6.091, 2.757, 19.068], [1.282, 3.934, 19.64], [4.459, 8.971, 21.841], [0.958, 5.09, 23.321], [2.706, 1.135, 22.944], [2.132, 6.67, 15.998], [7.955, 3.727, 21.851], [7.12, 5.8, 18.534], [2.708, 6.387, 22.949], [9.697, 5.137, 21.369], [7.959, 7.535, 23.376], [9.695, -0.113, 21.358], [0.957, 7.533, 23.371], [10.107, 2.112, 18.798], [0.957, 3.724, 21.846], [7.487, 1.166, 19.232], [8.491, 8.93, 13.998], [5.033, 1.094, 18.969], [6.21, 7.857, 21.56], [4.235, 3.409, 19.823], [2.706, 5.136, 21.365], [10.437, 10.365, 14.73], [5.444, 7.801, 16.763], [7.954, 2.282, 23.373], [7.956, 8.973, 21.841], [9.704, 2.611, 21.557], [10.027, 4.138, 18.687], [9.706, 7.857, 21.557], [0.956, 8.972, 21.842], [7.951, -0.16, 23.315], [5.416, 2.864, 14.826], [5.143, 4.345, 16.202], [0.751, 8.809, 19.706], [9.703, 1.136, 22.943], [6.205, 2.61, 21.559], [9.288, 0.464, 19.429], [6.208, 5.139, 21.367], [9.724, 10.07, 17.756], [6.8, 5.879, 16.519], [5.958, 1.163, 15.845], [3.602, 8.7, 16.88], [4.458, -0.163, 23.314], [2.708, 2.608, 21.554], [0.957, 2.28, 23.366], [9.914, 8.12, 18.132], [6.204, -0.112, 21.355], [4.457, 7.532, 23.371], [5.399, 4.768, 18.314], [2.707, 7.857, 21.557], [3.288, 6.762, 19.0], [6.208, 6.386, 22.954], [1.24, 7.896, 17.351], [3.045, 4.876, 18.888], [6.205, 1.133, 22.944], [4.12, 0.909, 16.397], [6.39, 2.802, 17.092], [0.949, -0.16, 23.314], [6.19, 9.919, 19.125], [8.134, 9.131, 19.672], [2.6, 8.581, 18.924], [6.133, 9.721, 17.094], [0.661, 7.819, 14.408], [1.529, 5.359, 17.439], [7.954, 5.09, 23.331], [9.706, 6.388, 22.953], [4.454, 2.28, 23.373], [4.457, 3.724, 21.848], [2.704, -0.115, 21.361], [7.921, 3.976, 19.452], [4.457, 5.09, 23.323], [4.389, 9.154, 19.722], [1.381, 7.922, 11.508], [3.267, 7.324, 13.91], [7.748, 6.41, 14.434], [3.018, 3.704, 12.714], [1.891, 8.165, 13.188], [1.731, 4.946, 14.922], [6.313, 7.575, 18.579], [5.528, 3.671, 12.817], [1.443, 0.674, 14.066], [1.389, 3.632, 13.675], [2.893, 1.592, 19.376], [9.158, 6.181, 18.438], [1.57, 3.809, 16.315], [2.381, 10.115, 15.112], [10.315, 3.678, 16.81], [9.962, 1.442, 16.42], [5.468, 9.527, 10.979], [3.276, 3.601, 17.096]]}, "run_times": ["melt and quench of 2 cells with the learned potential PET-MAD, 64 runs (162 atoms): 1,917 to 4,628 s each on 4 vCPUs (AMD EPYC, Intel Xeon).", "r²SCAN relaxation, 128 runs (162 atoms): 103 to 1,247 s each on 16 vCPUs (AMD EPYC, Intel Xeon).", "HSE06 single point, 4 runs (162 atoms): 404 to 486 s each on 16 vCPUs (AMD EPYC)."]}